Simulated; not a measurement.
{"formula": "AuCr2S4", "space_group": "Fd-3m", "property": "electric field gradients and quadrupole couplings", "method": {"name": "r²SCAN", "program": "dft", "known_error": "In our tests on 74 crystals, none a known magnet or with a U, 83 quadrupole couplings lay typically 10% from the measured ones, but small ones can be far off, and in four salts with nearly degenerate d orbitals Fe's Mössbauer splittings were mostly 1.6 to 3 times too large."}, "notes": ["The gradients are for atoms at rest. Vzz is the tensor's principal value of largest size. A coupling is the size of eQVzz/h, for the isotope's tabulated quadrupole moment Q (Stone, IAEA, INDC(NDS)-0833, 2021).", "Spin–orbit coupling is left out, which can move the gradients at and beside Au. In our tests it moved some heavy elements' by next to nothing, and Bi's in Bi₂Se₃ by over half.", "The gradients are those of the magnetic state, whose order, uneven filling of the orbitals or slight distortion can give a site a gradient or an asymmetry that the structure's symmetry forbids. Where it makes a site's atoms differ, the largest is given. An NQR line leaves out the hyperfine field of that order, which would split it.", "The remaining notes are on the crystal's structure and ground state.", "Without a U, r²SCAN can turn an insulating sulfide or selenide with moments into a metal, as r²SCAN did GaV₄S₈ in our tests, though most such metals had no gap in HSE06 either.", "r²SCAN can give a metal moments that are too large, or that the real one lacks, and can choose the wrong order."], "caution": "Some of these results are doubtful; see the notes after them.", "values": {"sites": {"Au": {"Vzz_1e21_V_per_m2": 0.0}, "Cr": {"Vzz_1e21_V_per_m2": -1.07, "asymmetry": 0.0, "isotope": "53Cr", "quadrupole_coupling_size_MHz": 3.88, "highest_NQR_line_MHz": 1.94}, "S": {"Vzz_1e21_V_per_m2": 5.06, "asymmetry": 0.0, "Vzz_axis": "along ⟨111⟩ (towards a neighbouring Au)", "isotope": "33S", "quadrupole_coupling_size_MHz": 8.49, "highest_NQR_line_MHz": 4.24}}}, "structure": {"origin_choice": 2, "cell": {"a": 10.095}, "sites": [["Au", "8a", 0.125, 0.125, 0.125], ["Cr", "16d", 0.5, 0.5, 0.5], ["S", "32e", 0.2633, 0.2633, 0.2633]], "relaxed_in": "r²SCAN", "starting_structure": "a guess, made by putting other elements into another crystal's structure, and relaxing or resizing it with learned potentials"}, "ground_state": {"method": "r²SCAN", "program": "dft", "energy_above_hull_meV_per_atom": 58, "magnetic_order": "ferromagnetic"}, "notes_on_the_results": {"notes": ["Among the atoms of S, Vzz lies along 4 different directions.", "By Löwdin's projections, S's p orbital along the axis of Vzz holds 1.51 electrons, and the two across it 1.58 each on average. These counts move charge from anions to cations, so they compare only between sites with like neighbours, and to about 0.03 electron. In our tests an imbalance of under 0.2 electron followed the gradient poorly.", "At Cr, a coarser mesh of k-points may change the gradient by up to a quarter, or by 0.04 × 10²¹ V/m² where it is small."]}, "run_times": {"this_property": ["r²SCAN single point with electric field gradients (14 atoms, 9×9×9 k-mesh, spin-polarised): 18 s on 16 vCPUs (AMD EPYC).", "r²SCAN single point with electric field gradients (14 atoms, 7×7×7 k-mesh, spin-polarised): 31 s on 4 vCPUs (AMD EPYC).", "r²SCAN single point (14 atoms, 7×7×7 k-mesh, spin-polarised): 37 s on 4 vCPUs (AMD EPYC).", "Together these used 9.3 vCPU-minutes."]}}